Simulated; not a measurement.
{"formula": "RbAgFeCl5", "space_group": "C2/c", "property": "band gap", "method": {"name": "HSE06, without phonons or spin–orbit coupling", "program": "dft", "known_error": "In our tests on 44 magnetic insulators of 3d metals, HSE06 missed the measured gap, mostly an edge of absorption, by 0.7 eV on average, and was usually too wide."}, "notes": ["Whether the gap is direct is judged in the zone of the magnetic cell, which is twice as large as the crystal's primitive cell and folds its bands.", "The remaining notes are on the crystal's structure and ground state.", "r²SCAN+U+rVV10 can choose the wrong magnetic order, or give one to a crystal that really has none."], "structure": {"cell": {"a": 9.058, "b": 12.377, "c": 8.706, "beta": 111.36}, "sites": [["Rb", "4e", 0, 0.3448, 0.25], ["Ag", "4a", 0, 0, 0], ["Fe", "4e", 0, 0.6771, 0.25], ["Cl", "4e", 0, 0.085, 0.25], ["Cl", "8f", 0.1249, 0.2197, 0.6296], ["Cl", "8f", 0.1655, 0.4257, 0.9467]], "relaxed_in": "r²SCAN+U+rVV10 (U = 2.5 eV on Fe)", "starting_structure": "a calculated one from the Alexandria database"}, "values": {"band_gap_eV": 1.88, "gap_type": "direct", "least_direct_gap_eV": 1.88, "sizes_of_the_largest_moments_within_atomic_spheres_μB": {"Fe": 3.93, "Cl": 0.14}}, "ground_state": {"method": "r²SCAN+U+rVV10", "program": "dft", "energy_above_hull_meV_per_atom": 36, "band_gap_eV": 0.99, "magnetic_order": "antiferromagnetic"}, "run_times": {"this_property": ["HSE06 single point with band energies (32 atoms, 8 k-points, bands at 5 k-points, spin-polarised): 2.0 min on 32 vCPUs (Intel Xeon)."]}}